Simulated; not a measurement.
{"formula": "TiMoP", "space_group": "P-62m", "property": "Bader charges", "method": {"name": "r²SCAN, with Bader's analysis of the density", "program": "our DFT code", "known_error": "In our tests on over 100 crystals, our DFT code's and VASP's mean charges of an element differed by 0.01 e in the median, and by about 0.3 e at most, in perchlorates, where our DFT code's match a calculation with all the electrons."}, "notes": ["Sites are numbered by element in the order of the structure's list, and are given only where an element's atoms differ by 0.05 e or more.", "A Bader charge is not an oxidation state: in a salt it's usually smaller, and in an alloy it also counts how the atoms share the space.", "Our own script averages the atoms' charges, and gives any maximum of the density on a bond between two like atoms of a non-metal or metalloid to those atoms.", "Electrons between the atoms, as in an electride, count as an atom's unless the density has a maximum there."], "structure": {"cell": {"a": 6.717, "c": 3.286}, "sites": [["Ti", "3f", 0.4028, 0, 0], ["Mo", "3g", 0.7414, 0, 0.5], ["P", "1a", 0, 0, 0], ["P", "2d", "1/3", "2/3", 0.5]], "relaxed_in": "r²SCAN", "starting_structure": "a calculated one, made by putting other elements into a structure from the Materials Project or the Crystallography Open Database and relaxing it with the learned potential PET-OMat"}, "values": {"mean_charges_e": {"Ti": 1.38, "Mo": 0.06, "P": -1.44}, "charges_of_unlike_sites_e": {"P1": -1.32, "P2": -1.5}, "mean_basin_volumes_Å3": {"Ti": 9.8, "Mo": 16.0, "P": 17.0}}, "ground_state": {"method": "r²SCAN", "program": "our DFT code", "energy_above_hull_meV_per_atom": 0, "magnetic_order": "none"}, "run_times": {"this_property": ["Our DFT code, r²SCAN single point with Bader charges (9 atoms, 960 k-points): 38 s on 4 vCPUs (AMD EPYC)."]}}